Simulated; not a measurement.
{"formula": "LaRu4P12", "space_group": "Im-3", "property": "plasma frequency and Fermi velocity", "method": {"name": "r²SCAN", "program": "The DFT code and BoltzTraP2 26.3.1", "known_error": "In our tests on 28 metals, its plasma frequencies missed the measured ones by 13% in the median and were mostly too high, most of all in the magnets Fe and FeSn, at 1.7 and 2.6 times the measured."}, "notes": ["BoltzTraP2 interpolated the bands from 57 irreducible k-points. The sums over the Fermi surface are at 300 K, without spin–orbit coupling. The plasma frequency is Drude's, unscreened. All electrons are taken to have one mean free path λ, which isn't calculated. Correlations that make electrons heavier are left out."], "values": {"plasma_frequency_eV": 1.55, "rms_fermi_velocity_1e5_m_per_s": 2.12, "resistivity_times_mean_free_path_1e-16_ohm_m2": 50.9}, "structure": {"cell": {"a": 8.085}, "sites": [["La", "2a", 0, 0, 0], ["Ru", "8c", 0.25, 0.25, 0.25], ["P", "24g", 0, 0.1439, 0.3583]], "relaxed_in": "r²SCAN", "starting_structure": "a calculated one from the Materials Project"}, "ground_state": {"method": "r²SCAN", "program": "dft", "energy_above_hull_meV_per_atom": 0, "magnetic_order": "none"}, "run_times": {"this_property": ["r²SCAN single point with band energies (17 atoms, 6×6×6 k-mesh, bands at 23 k-points): 8 s on 4 vCPUs (AMD EPYC).", "r²SCAN single point with band energies, 2 runs (17 atoms, 6×6×6 k-mesh): 11 s (bands at 57 k-points) and 33 s (bands at 320 k-points) on 16 vCPUs (AMD EPYC).", "BoltzTraP2, band interpolation and Boltzmann transport, 2 runs (17 atoms, 4 bands): 2 s (23 irreducible k-points) and 2 s (57 irreducible k-points) on 4 vCPUs (Intel Xeon).", "Together these used 13 vCPU-minutes."]}}